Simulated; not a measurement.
{"material": "amorphous Ti₀.₇Al₀.₃O₁.₈₅ on Si", "family": "amorphous insulators on silicon, germanium and other cubic channels", "design": {"channel": "Si", "host": "Ti", "guest": "Al", "share": 0.3, "nitrogen": 0}, "what": "one periodic stack of amorphous Ti₀.₇Al₀.₃O₁.₈₅ and Si(001), with two interfaces", "formula": "Al12Ti28O90Si88", "method": "A stack is periodic, with two abrupt interfaces on Si(001), and has no native oxide, interlayer, hydrogen or fixed charge. The insulator has just enough extra anions to take the electrons of the faces' cut bonds. The insulator was melted and quenched between the faces by the learned potential PET-MAD, with every mass set to 25 u, under restraints that keep the channel whole, its back bonds free of anions, the anions apart and the film unpolarised. Then r²SCAN relaxed it for up to about eight steps at one k-point, with the channel's inner planes held, and lined up the two sides by the potentials at their atoms. The insulator's edges are medians over 6 cells of the glass alone, which PET-MAD quenched and r²SCAN relaxed. They are from PBE0 with 1/ε∞ of exact exchange, in one snapshot of PET-MAD's zero-point and 300 K vibrations. The channel's edges are HSE06's at r²SCAN's lattice, with the valence edge raised as spin–orbit coupling raises r²SCAN's. The code is our DFT code, but for the channel's lattice and spin–orbit shift and the glass's ε∞, which are VASP's.", "check_against_measurements": {"summary": "This method failed its check, against internal photoemission from one group on 12 channels and photoemission from seven groups on silicon. Between channels, a change in the insulator's conduction edge over the channel's valence edge was 0.68 eV off (root mean square), where 0.5 was allowed and predicting no change gives 0.70. A change of insulator was 0.69 eV off for electrons, against 0.64, and 0.87 for holes, against 0.92. Without silica, both were about twice as far off as predicting no change. Against internal photoemission, the conduction edges of insulators other than silica lay 0.5 eV too low on silicon, on average, and 0.5 eV too high on germanium. Barriers for holes were 0.7 eV too high on average, and Al₂O₃'s and HfO₂'s on silicon 0.9 to 2.3 eV too high. Nine of the alloy channels weren't compared, SiGe among them. The channel's gap, which the barrier for electrons subtracts, is unchecked, as are the density, the permittivity and the bonds.", "properties": {}}, "caveats": ["The potential feels no long-range field, and it sets where the ions near the interface end up, and so the interface's dipole. Melting eight pairs again in r²SCAN moved their mean barriers by up to 0.7 eV, and the standard errors leave that out.", "A stack has a gap if r²SCAN gives it over 0.3 eV at its one k-point. The others are averaged in, and the mean is unsound if they are the majority.", "By our own rule, a cell is partly crystallised if its cations' strongest Bragg peak is over half a perfect crystal's. Glassy ones have 0.15 to 0.4 of it, and some lie between.", "The hybrid's gaps of these glasses can miss those of real films by about 2 eV either way. Silica's is 9.9 eV against a measured 8.9 (Afanas'ev and Stesmans, 2000)."], "against_photoemission": "This very pair wasn't compared. In the check's TiO₂ on Si, the barrier for holes is 1.13 eV above one group's measured value. This design may miss by another amount.", "this_stack": {"electron_barrier_ev": null, "hole_barrier_ev": null, "r2scan_gap_at_one_k_point_ev": 0.087}, "mean_of_all_stacks": {"electron_barrier_ev": null, "hole_barrier_ev": null, "percent_with_a_gap": 20.0}, "partly_crystallised": false, "strongest_bragg_peak_of_the_cations": 0.291, "mean_atom_of_the_channel_faces": {"bonds_to_insulator_anions": 2.062, "bonds_to_insulator_cations": 0.062, "bonds_along_the_face": 0.0, "share_with_under_four_bonds": 0.0}, "largest_force_left_ev_angstrom": 0.081, "quench_ps": 14.1, "structure_from_learned_potential": {"lattice_angstrom": [[10.88, 0.0, 0.0], [0.0, 10.88, 0.0], [0.0, 0.0, 30.789]], "sites_fractional": [["Si", 0.0182, 0.0266, 0.4414], ["Si", 0.2274, 0.2297, 0.4447], ["Si", 0.9794, 0.4763, 0.4437], ["Si", 0.2786, 0.7657, 0.4408], ["Si", 0.4795, 0.9761, 0.4415], ["Si", 0.7662, 0.2775, 0.4441], ["Si", 0.5231, 0.5185, 0.4453], ["Si", 0.7192, 0.7375, 0.4452], ["Si", 0.1231, 0.3722, 0.399], ["Si", 0.3732, 0.1258, 0.4001], ["Si", 0.1263, 0.8755, 0.4002], ["Si", 0.3811, 0.6212, 0.3979], ["Si", 0.6275, 0.3808, 0.3983], ["Si", 0.8724, 0.1315, 0.399], ["Si", 0.6211, 0.8733, 0.3965], ["Si", 0.8728, 0.6292, 0.4028], ["Si", 0.9991, 0.2504, 0.3533], ["Si", 0.2504, 0.0001, 0.3543], ["Si", 0.9992, 0.7504, 0.3561], ["Si", 0.2494, 0.4988, 0.3549], ["Si", 0.5004, 0.251, 0.3555], ["Si", 0.7504, 0.0013, 0.3548], ["Si", 0.4995, 0.748, 0.3523], ["Si", 0.7526, 0.5047, 0.3544], ["Si", 0.125, 0.125, 0.3092], ["Si", 0.375, 0.375, 0.3092], ["Si", 0.125, 0.625, 0.3092], ["Si", 0.375, 0.875, 0.3092], ["Si", 0.625, 0.125, 0.3092], ["Si", 0.875, 0.375, 0.3092], ["Si", 0.625, 0.625, 0.3092], ["Si", 0.875, 0.875, 0.3092], ["Si", 0.0, 0.0, 0.265], ["Si", 0.25, 0.25, 0.265], ["Si", 0.0, 0.5, 0.265], ["Si", 0.25, 0.75, 0.265], ["Si", 0.5, 0.0, 0.265], ["Si", 0.75, 0.25, 0.265], ["Si", 0.5, 0.5, 0.265], ["Si", 0.75, 0.75, 0.265], ["Si", 0.125, 0.375, 0.2208], ["Si", 0.375, 0.125, 0.2208], ["Si", 0.125, 0.875, 0.2208], ["Si", 0.375, 0.625, 0.2208], ["Si", 0.625, 0.375, 0.2208], ["Si", 0.875, 0.125, 0.2208], ["Si", 0.625, 0.875, 0.2208], ["Si", 0.875, 0.625, 0.2208], ["Si", 0.0, 0.25, 0.1767], ["Si", 0.25, 0.0, 0.1767], ["Si", 0.0, 0.75, 0.1767], ["Si", 0.25, 0.5, 0.1767], ["Si", 0.5, 0.25, 0.1767], ["Si", 0.75, 0.0, 0.1767], ["Si", 0.5, 0.75, 0.1767], ["Si", 0.75, 0.5, 0.1767], ["Si", 0.125, 0.125, 0.1325], ["Si", 0.375, 0.375, 0.1325], ["Si", 0.125, 0.625, 0.1325], ["Si", 0.375, 0.875, 0.1325], ["Si", 0.625, 0.125, 0.1325], ["Si", 0.875, 0.375, 0.1325], ["Si", 0.625, 0.625, 0.1325], ["Si", 0.875, 0.875, 0.1325], ["Si", 0.9955, 0.0025, 0.0871], ["Si", 0.2465, 0.2541, 0.0872], ["Si", 0.9984, 0.4994, 0.087], ["Si", 0.2488, 0.7545, 0.0873], ["Si", 0.4995, 0.0006, 0.0869], ["Si", 0.75, 0.2495, 0.0872], ["Si", 0.4983, 0.5009, 0.0899], ["Si", 0.7537, 0.7488, 0.0893], ["Si", 0.1186, 0.3763, 0.0406], ["Si", 0.376, 0.1316, 0.0433], ["Si", 0.1247, 0.8834, 0.0424], ["Si", 0.3722, 0.6215, 0.0457], ["Si", 0.6245, 0.3799, 0.0457], ["Si", 0.8687, 0.1236, 0.041], ["Si", 0.6297, 0.8708, 0.0459], ["Si", 0.8746, 0.6269, 0.0429], ["Si", 0.0106, 0.2307, 0.996], ["Si", 0.2277, 0.035, 0.9995], ["Si", 0.0232, 0.7319, 0.0009], ["Si", 0.2552, 0.4971, 0.998], ["Si", 0.4728, 0.289, 0.0018], ["Si", 0.7496, 0.9858, 0.9969], ["Si", 0.5233, 0.7228, 0.0055], ["Si", 0.728, 0.5204, 0.0006], ["O", 0.6544, 0.4036, 0.8869], ["O", 0.9712, 0.124, 0.7293], ["O", 0.8908, 0.7191, 0.8711], ["Ti", 0.9867, 0.9814, 0.6922], ["Ti", 0.3156, 0.159, 0.8412], ["Al", 0.3791, 0.8025, 0.5789], ["Ti", 0.1087, 0.2428, 0.7559], ["O", 0.2423, 0.6917, 0.4847], ["O", 0.8985, 0.4627, 0.6318], ["O", 0.6455, 0.4142, 0.6562], ["Ti", 0.5011, 0.3152, 0.8948], ["Al", 0.1518, 0.6544, 0.9331], ["O", 0.8095, 0.5026, 0.7269], ["Al", 0.6167, 0.8362, 0.861], ["O", 0.4742, 0.4555, 0.4892], ["O", 0.1875, 0.9495, 0.7777], ["O", 0.097, 0.6423, 0.7352], ["Ti", 0.9345, 0.8883, 0.5342], ["Al", 0.1865, 0.5184, 0.713], ["O", 0.7969, 0.8381, 0.5731], ["O", 0.305, 0.6595, 0.5698], ["O", 0.9988, 0.8572, 0.7348], ["O", 0.7626, 0.9855, 0.7515], ["O", 0.4575, 0.787, 0.9646], ["O", 0.4477, 0.5066, 0.8887], ["Ti", 0.2984, 0.529, 0.6052], ["O", 0.9587, 0.5451, 0.7964], ["O", 0.9285, 0.2698, 0.7916], ["O", 0.2899, 0.5294, 0.8233], ["O", 0.198, 0.2338, 0.8065], ["O", 0.4607, 0.0736, 0.6302], ["O", 0.0129, 0.9378, 0.8842], ["Ti", 0.495, 0.4295, 0.6825], ["O", 0.3465, 0.3992, 0.5729], ["Al", 0.0967, 0.9462, 0.8329], ["Al", 0.6024, 0.1414, 0.5187], ["O", 0.12, 0.1313, 0.985], ["O", 0.8068, 0.7139, 0.7646], ["O", 0.9906, 0.7296, 0.6085], ["O", 0.1747, 0.5359, 0.6559], ["O", 0.2545, 0.7612, 0.9104], ["O", 0.7064, 0.663, 0.6318], ["Ti", 0.026, 0.5709, 0.6258], ["Ti", 0.3767, 0.5942, 0.778], ["O", 0.3604, 0.3838, 0.9969], ["Al", 0.8617, 0.8664, 0.7692], ["O", 0.4997, 0.9143, 0.8891], ["O", 0.9032, 0.6584, 0.6783], ["O", 0.1066, 0.9957, 0.6548], ["Ti", 0.8987, 0.8567, 0.9102], ["Ti", 0.313, 0.0301, 0.7463], ["Al", 0.1495, 0.7877, 0.7614], ["O", 0.138, 0.6325, 0.9928], ["O", 0.429, 0.8032, 0.6338], ["O", 0.6019, 0.8886, 0.807], ["O", 0.6249, 0.6239, 0.9869], ["O", 0.2963, 0.9908, 0.9556], ["O", 0.1231, 0.1258, 0.4575], ["O", 0.8983, 0.4072, 0.8698], ["O", 0.4338, 0.5626, 0.6433], ["Ti", 0.16, 0.0199, 0.5976], ["Ti", 0.6081, 0.3241, 0.7868], ["O", 0.2438, 0.1675, 0.5964], ["O", 0.0282, 0.7566, 0.5243], ["Ti", 0.8227, 0.34, 0.9159], ["O", 0.6422, 0.0436, 0.9648], ["O", 0.2283, 0.1592, 0.726], ["O", 0.7838, 0.4555, 0.9581], ["Ti", 0.6395, 0.0648, 0.9064], ["O", 0.0181, 0.9942, 0.5674], ["Ti", 0.5573, 0.6996, 0.6593], ["O", 0.1086, 0.3878, 0.7317], ["Ti", 0.8461, 0.7793, 0.6303], ["Ti", 0.0096, 0.6423, 0.8433], ["Al", 0.9298, 0.6188, 0.7368], ["O", 0.5179, 0.8169, 0.5516], ["O", 0.7205, 0.4566, 0.8023], ["O", 0.8477, 0.9121, 0.9666], ["O", 0.0481, 0.5267, 0.4874], ["O", 0.3759, 0.8731, 0.4553], ["O", 0.8747, 0.3757, 0.4585], ["Ti", 0.8612, 0.1163, 0.7772], ["Ti", 0.2834, 0.4763, 0.8804], ["O", 0.5486, 0.3548, 0.7352], ["O", 0.9483, 0.276, 0.9509], ["O", 0.9381, 0.9861, 0.8056], ["O", 0.3139, 0.9303, 0.6985], ["O", 0.6874, 0.1688, 0.7915], ["O", 0.1149, 0.5326, 0.5768], ["Ti", 0.3697, 0.8689, 0.9249], ["O", 0.2244, 0.0343, 0.8569], ["O", 0.7501, 0.1847, 0.9014], ["O", 0.6217, 0.6278, 0.4583], ["O", 0.7368, 0.9261, 0.8859], ["O", 0.6947, 0.2321, 0.4866], ["O", 0.4979, 0.3559, 0.8259], ["O", 0.4854, 0.2261, 0.5466], ["O", 0.5035, 0.1539, 0.8773], ["Ti", 0.6566, 0.8872, 0.5362], ["O", 0.3054, 0.7354, 0.7666], ["O", 0.7492, 0.8154, 0.4897], ["O", 0.5962, 0.6006, 0.7079], ["O", 0.6812, 0.0414, 0.5529], ["O", 0.4181, 0.0881, 0.7966], ["O", 0.5966, 0.8432, 0.6834], ["O", 0.3433, 0.5071, 0.7275], ["Al", 0.686, 0.589, 0.7582], ["O", 0.8616, 0.9224, 0.6605], ["Ti", 0.4609, 0.9462, 0.6696], ["Ti", 0.3995, 0.2134, 0.6052], ["Al", 0.3981, 0.3482, 0.5205], ["O", 0.2645, 0.9131, 0.577], ["O", 0.1145, 0.5735, 0.8827], ["Ti", 0.7732, 0.5188, 0.6661], ["O", 0.0805, 0.779, 0.816], ["O", 0.2505, 0.5167, 0.9428], ["O", 0.5209, 0.2764, 0.9516], ["O", 0.5458, 0.0165, 0.4868], ["O", 0.2839, 0.285, 0.4886], ["O", 0.5017, 0.0271, 0.7257], ["O", 0.3162, 0.3092, 0.8822], ["O", 0.6341, 0.6788, 0.8697], ["Al", 0.8798, 0.4118, 0.8138], ["Ti", 0.5892, 0.5312, 0.8534], ["O", 0.4083, 0.3152, 0.6537], ["Ti", 0.5871, 0.0239, 0.7757], ["Ti", 0.1307, 0.63, 0.523], ["O", 0.0093, 0.7469, 0.9467], ["O", 0.9474, 0.9723, 0.4836], ["O", 0.5463, 0.6002, 0.793]]}, "structure_after_r2scan": {"lattice_angstrom": [[10.88, 0.0, 0.0], [0.0, 10.88, 0.0], [0.0, 0.0, 30.789]], "sites_fractional": [["Si", 0.0216, 0.026, 0.4389], ["Si", 0.228, 0.2278, 0.4434], ["Si", 0.98, 0.4715, 0.4418], ["Si", 0.278, 0.7671, 0.4407], ["Si", 0.4814, 0.9724, 0.4406], ["Si", 0.7666, 0.2762, 0.4426], ["Si", 0.525, 0.5191, 0.4454], ["Si", 0.7218, 0.7352, 0.4443], ["Si", 0.1245, 0.3701, 0.3979], ["Si", 0.3763, 0.1254, 0.4002], ["Si", 0.1284, 0.8748, 0.3991], ["Si", 0.3804, 0.6204, 0.3989], ["Si", 0.6275, 0.3813, 0.3982], ["Si", 0.8724, 0.13, 0.3984], ["Si", 0.623, 0.8707, 0.3961], ["Si", 0.8753, 0.6284, 0.4028], ["Si", 0.9987, 0.2496, 0.3527], ["Si", 0.2524, 0.0007, 0.354], ["Si", 1.0, 0.75, 0.3554], ["Si", 0.25, 0.499, 0.3546], ["Si", 0.5012, 0.2516, 0.3551], ["Si", 0.7503, 0.0005, 0.3542], ["Si", 0.4984, 0.7465, 0.3525], ["Si", 0.753, 0.5049, 0.3543], ["Si", 0.125, 0.125, 0.3092], ["Si", 0.375, 0.375, 0.3092], ["Si", 0.125, 0.625, 0.3092], ["Si", 0.375, 0.875, 0.3092], ["Si", 0.625, 0.125, 0.3092], ["Si", 0.875, 0.375, 0.3092], ["Si", 0.625, 0.625, 0.3092], ["Si", 0.875, 0.875, 0.3092], ["Si", 0.0, 0.0, 0.265], ["Si", 0.25, 0.25, 0.265], ["Si", 0.0, 0.5, 0.265], ["Si", 0.25, 0.75, 0.265], ["Si", 0.5, 0.0, 0.265], ["Si", 0.75, 0.25, 0.265], ["Si", 0.5, 0.5, 0.265], ["Si", 0.75, 0.75, 0.265], ["Si", 0.125, 0.375, 0.2208], ["Si", 0.375, 0.125, 0.2208], ["Si", 0.125, 0.875, 0.2208], ["Si", 0.375, 0.625, 0.2208], ["Si", 0.625, 0.375, 0.2208], ["Si", 0.875, 0.125, 0.2208], ["Si", 0.625, 0.875, 0.2208], ["Si", 0.875, 0.625, 0.2208], ["Si", 0.0, 0.25, 0.1767], ["Si", 0.25, 0.0, 0.1767], ["Si", 0.0, 0.75, 0.1767], ["Si", 0.25, 0.5, 0.1767], ["Si", 0.5, 0.25, 0.1767], ["Si", 0.75, 0.0, 0.1767], ["Si", 0.5, 0.75, 0.1767], ["Si", 0.75, 0.5, 0.1767], ["Si", 0.125, 0.125, 0.1325], ["Si", 0.375, 0.375, 0.1325], ["Si", 0.125, 0.625, 0.1325], ["Si", 0.375, 0.875, 0.1325], ["Si", 0.625, 0.125, 0.1325], ["Si", 0.875, 0.375, 0.1325], ["Si", 0.625, 0.625, 0.1325], ["Si", 0.875, 0.875, 0.1325], ["Si", 0.9957, 0.0016, 0.087], ["Si", 0.2473, 0.2534, 0.0871], ["Si", 0.9993, 0.4987, 0.0868], ["Si", 0.249, 0.7531, 0.0872], ["Si", 0.5004, 0.9998, 0.0871], ["Si", 0.7502, 0.2487, 0.0872], ["Si", 0.4988, 0.4998, 0.0898], ["Si", 0.7542, 0.748, 0.089], ["Si", 0.1193, 0.3755, 0.0401], ["Si", 0.3763, 0.1291, 0.043], ["Si", 0.1245, 0.882, 0.042], ["Si", 0.3718, 0.6196, 0.0453], ["Si", 0.6243, 0.3776, 0.0452], ["Si", 0.8684, 0.1223, 0.0405], ["Si", 0.6285, 0.8687, 0.0455], ["Si", 0.8746, 0.6246, 0.0422], ["Si", 0.0124, 0.2278, 0.9966], ["Si", 0.2279, 0.0327, 0.9996], ["Si", 0.0244, 0.7297, 0.0008], ["Si", 0.2573, 0.494, 0.9975], ["Si", 0.4725, 0.286, 0.0019], ["Si", 0.7505, 0.9823, 0.9971], ["Si", 0.5236, 0.7191, 0.0057], ["Si", 0.7271, 0.5177, 0.0004], ["O", 0.6506, 0.3967, 0.8856], ["O", 0.9727, 0.1135, 0.7273], ["O", 0.8894, 0.7155, 0.8703], ["Ti", 0.9897, 0.9717, 0.6901], ["Ti", 0.3179, 0.1541, 0.8401], ["Al", 0.3806, 0.7955, 0.5782], ["Ti", 0.108, 0.2337, 0.7542], ["O", 0.2373, 0.6964, 0.4853], ["O", 0.8999, 0.4523, 0.6285], ["O", 0.6472, 0.4103, 0.6551], ["Ti", 0.4989, 0.3106, 0.8955], ["Al", 0.1518, 0.6528, 0.9323], ["O", 0.808, 0.4933, 0.7255], ["Al", 0.6151, 0.8332, 0.861], ["O", 0.4757, 0.4549, 0.4894], ["O", 0.1899, 0.941, 0.7769], ["O", 0.1006, 0.6318, 0.7365], ["Ti", 0.928, 0.8797, 0.5292], ["Al", 0.1876, 0.5093, 0.7128], ["O", 0.7909, 0.8368, 0.5715], ["O", 0.3141, 0.6505, 0.5695], ["O", 0.0032, 0.8482, 0.7328], ["O", 0.7634, 0.9758, 0.7504], ["O", 0.4566, 0.7814, 0.9642], ["O", 0.4462, 0.5013, 0.8887], ["Ti", 0.2965, 0.5225, 0.6045], ["O", 0.9576, 0.5355, 0.7959], ["O", 0.931, 0.2617, 0.7899], ["O", 0.2877, 0.5248, 0.8228], ["O", 0.2015, 0.2281, 0.8036], ["O", 0.4574, 0.0641, 0.6285], ["O", 0.0121, 0.9338, 0.8829], ["Ti", 0.4963, 0.4206, 0.6811], ["O", 0.3438, 0.393, 0.5721], ["Al", 0.097, 0.939, 0.8321], ["Al", 0.6029, 0.1407, 0.5177], ["O", 0.1219, 0.13, 0.9839], ["O", 0.81, 0.7048, 0.7624], ["O", 0.9844, 0.7214, 0.6063], ["O", 0.1751, 0.5302, 0.6558], ["O", 0.2549, 0.758, 0.9085], ["O", 0.71, 0.6573, 0.6335], ["Ti", 0.0242, 0.5652, 0.6266], ["Ti", 0.3776, 0.585, 0.7776], ["O", 0.3621, 0.3816, 0.9936], ["Al", 0.866, 0.8572, 0.7666], ["O", 0.4984, 0.9122, 0.8887], ["O", 0.9178, 0.6376, 0.6775], ["O", 0.1081, 0.9856, 0.6518], ["Ti", 0.8988, 0.8533, 0.91], ["Ti", 0.3137, 0.0237, 0.7455], ["Al", 0.1528, 0.7788, 0.7612], ["O", 0.1409, 0.6325, 0.9915], ["O", 0.4328, 0.7958, 0.6326], ["O", 0.5977, 0.8829, 0.8064], ["O", 0.6247, 0.6213, 0.9859], ["O", 0.2961, 0.987, 0.9553], ["O", 0.1242, 0.1241, 0.457], ["O", 0.8976, 0.3985, 0.8694], ["O", 0.4336, 0.5543, 0.6436], ["Ti", 0.1563, 0.0099, 0.5943], ["Ti", 0.6064, 0.3164, 0.7863], ["O", 0.2414, 0.1582, 0.5935], ["O", 0.015, 0.7434, 0.5213], ["Ti", 0.8238, 0.3342, 0.9168], ["O", 0.6417, 0.0379, 0.9644], ["O", 0.2274, 0.1491, 0.7236], ["O", 0.7804, 0.4526, 0.9569], ["Ti", 0.6367, 0.0604, 0.9067], ["O", 0.0152, 0.9811, 0.5647], ["Ti", 0.5569, 0.691, 0.6605], ["O", 0.1051, 0.3784, 0.7289], ["Ti", 0.8406, 0.7779, 0.625], ["Ti", 0.007, 0.637, 0.8428], ["Al", 0.9334, 0.6041, 0.7368], ["O", 0.5159, 0.8166, 0.5495], ["O", 0.7214, 0.4456, 0.8007], ["O", 0.8473, 0.9098, 0.9656], ["O", 0.0525, 0.5174, 0.4859], ["O", 0.3764, 0.8731, 0.4559], ["O", 0.8747, 0.3736, 0.4579], ["Ti", 0.8631, 0.1076, 0.7756], ["Ti", 0.2814, 0.4715, 0.8804], ["O", 0.5497, 0.3467, 0.7341], ["O", 0.9495, 0.273, 0.951], ["O", 0.9404, 0.9768, 0.8033], ["O", 0.3147, 0.9191, 0.6981], ["O", 0.6869, 0.1606, 0.7897], ["O", 0.1175, 0.5329, 0.5768], ["Ti", 0.3696, 0.8647, 0.9251], ["O", 0.2248, 0.0304, 0.8547], ["O", 0.7469, 0.1814, 0.902], ["O", 0.6236, 0.6282, 0.4593], ["O", 0.7355, 0.9229, 0.8853], ["O", 0.6939, 0.2294, 0.4851], ["O", 0.4944, 0.3532, 0.8242], ["O", 0.4827, 0.2213, 0.5454], ["O", 0.5005, 0.1515, 0.8756], ["Ti", 0.6498, 0.8913, 0.5324], ["O", 0.3095, 0.7274, 0.7657], ["O", 0.7542, 0.8148, 0.4893], ["O", 0.5924, 0.5925, 0.7085], ["O", 0.6794, 0.0412, 0.5529], ["O", 0.418, 0.0835, 0.7947], ["O", 0.5936, 0.8345, 0.6849], ["O", 0.3431, 0.4963, 0.7276], ["Al", 0.6865, 0.5795, 0.7574], ["O", 0.8619, 0.9134, 0.6597], ["Ti", 0.4591, 0.9385, 0.6692], ["Ti", 0.3968, 0.2037, 0.6031], ["Al", 0.3973, 0.3465, 0.5195], ["O", 0.2619, 0.9014, 0.5758], ["O", 0.1117, 0.5709, 0.8822], ["Ti", 0.78, 0.5099, 0.6644], ["O", 0.0814, 0.7719, 0.8153], ["O", 0.2491, 0.5131, 0.9416], ["O", 0.5222, 0.2666, 0.9513], ["O", 0.5512, 0.0106, 0.4864], ["O", 0.2838, 0.2845, 0.4873], ["O", 0.501, 0.0242, 0.7237], ["O", 0.3135, 0.3051, 0.8813], ["O", 0.6301, 0.6749, 0.8687], ["Al", 0.8803, 0.4016, 0.8137], ["Ti", 0.5858, 0.526, 0.8533], ["O", 0.4105, 0.3061, 0.6516], ["Ti", 0.5906, 0.0152, 0.7736], ["Ti", 0.1276, 0.6231, 0.5213], ["O", 0.0088, 0.7445, 0.946], ["O", 0.9501, 0.9663, 0.4804], ["O", 0.5478, 0.5913, 0.7924]]}, "definitions": "The barrier for holes is the channel's valence edge less the insulator's, and that for electrons is the insulator's conduction edge less the channel's. By our own rule, the glass's valence edge passes over one filled level for every 20 anions, which in oxides usually puts it 0.2 to 0.7 eV under the highest, and with nitrogen can put it further. Its conduction edge passes over up to as many empty levels that are spread over fewer than ten atoms.", "notes_on_the_results": {"why_null": "Most of this design's stacks have no gap, so charge can cross their interfaces and pin the line-up. The mean barriers are left null, as are those of each stack with no gap."}, "run_times": ["r²SCAN and HSE06 on the channel's crystal in our DFT code (8 atoms): 26 s on 16 vCPUs (Intel Xeon).", "melt, quench and vibrations of the glass with PET-MAD, 6 runs (114 atoms): 1,011 to 3,259 s each on 4 vCPUs (AMD EPYC, Intel Xeon).", "r²SCAN relaxation of the glass in our DFT code, 6 runs (114 atoms): 155 to 1,145 s each on 16 vCPUs (AMD EPYC, Intel Xeon).", "levels of the glass in our DFT code, once with HSE06 and twice with dielectric-dependent PBE0, 6 runs (114 atoms): 428 to 789 s each on 16 vCPUs (AMD EPYC, Intel Xeon).", "melt and quench of the insulator on the channel with PET-MAD, 10 runs (218 atoms): 627 to 1,210 s each on 16 vCPUs (AMD EPYC, Intel Xeon).", "r²SCAN relaxation of the stack in our DFT code, 10 runs (218 atoms): 109 to 394 s each on 16 vCPUs (AMD EPYC, Intel Xeon)."]}